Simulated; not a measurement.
{"formula": "La2WO6", "space_group": "C2/c", "property": "spin–orbit splittings at the band edges", "method": {"name": "r²SCAN with spin–orbit coupling", "program": "dft", "known_error": "In our tests on 11 semiconductors with no atom heavier than tellurium, r²SCAN's split-off energies were typically 5% under the measured ones (in Carrier and Wei, arXiv:cond-mat/0403409), while its gaps are usually too narrow, and its spin splittings have had only one test against measurement (Sakano et al., arXiv:1205.3005)."}, "notes": ["The bands, and so the gap, were made self-consistent with spin–orbit coupling, with no atom moved.", "The crystal has an inversion, which with time reversal keeps every level twofold, so no band's spins are split.", "Coordinates of k are in the reciprocal axes of the conventional cell.", "The remaining notes are on the crystal's structure and ground state.", "In a wide-gap oxide of Ti, V, Nb, Ta, Mo or W, the gap in r²SCAN is typically 0 to 15% below the measured edge of absorption, by our tests."], "values": {"r²SCAN_gap_without_the_coupling_eV": 3.4, "r²SCAN_gap_with_the_coupling_eV": 3.37, "valence_top_at": "Γ", "conduction_bottom_at": "zone-boundary point k = (0.5, 0.5, −0.5)", "valence_spin_splitting_meV": 0, "valence_spin_splitting_coefficient_α_eV_Å": 0, "conduction_spin_splitting_meV": 0, "conduction_spin_splitting_coefficient_α_eV_Å": 0}, "structure": {"cell": {"a": 16.93, "b": 11.622, "c": 5.643, "beta": 107.56}, "sites": [["La", "4e", 0, 0.1116, 0.25], ["La", "4e", 0, 0.6307, 0.25], ["La", "8f", 0.1751, 0.1153, 0.888], ["W", "8f", 0.152, 0.3527, 0.4398], ["O", "8f", 0.0782, 0.2421, 0.5826], ["O", "8f", 0.0817, 0.462, 0.481], ["O", "8f", 0.0931, 0.0134, 0.0773], ["O", "8f", 0.106, 0.2792, 0.143], ["O", "8f", 0.2279, 0.4437, 0.3622], ["O", "8f", 0.2288, 0.2973, 0.7225]], "relaxed_in": "r²SCAN", "starting_structure": "a calculated one from the Materials Project"}, "ground_state": {"method": "r²SCAN", "program": "dft", "energy_above_hull_meV_per_atom": 0, "magnetic_order": "none"}, "notes_on_the_results": {"notes": ["Without the coupling, neither edge is a threefold level that lies clear of the other bands, so no split-off energy is given."]}, "run_times": {"this_property": ["r²SCAN+SOC single point with band energies (36 atoms, 24 k-points, with a search for the band edges over many further k-points): 1.9 min on 16 vCPUs (Intel Xeon)."]}}